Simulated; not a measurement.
{"formula": "Zn3Ta2O8", "space_group": "C2/c", "property": "vacancy", "of": {"defect": "O vacancy", "site": ["O", "8f", 0.1968, 0.3767, 0.3547], "charge": 0}, "method": {"name": "r²SCAN supercell, relaxed in a fixed cell", "program": "dft", "known_error": "In 25 pure metals the vacancy's energy was 0.3 eV from the measured one on average and up to 1.1 eV off, and O's in twelve oxides 0.8 eV and up to 1.9; no alloy or metallic compound was checked, and of magnetic compounds only two oxides, whose O vacancies were 0.3 and 0.9 eV too high."}, "notes": ["It is in a supercell of 130 atoms that repeats every 12.7 Å.", "In the compound the chemical potential of O is at most its element's, and wherever it is lower, the vacancy costs less by as much.", "Only the neutral defect was calculated, though in a crystal with a gap a charged one may cost less.", "An element's sites are numbered in the order in which the structure lists them.", "The values leave out spin–orbit coupling.", "The remaining notes are on the crystal's structure and ground state.", "In a wide-gap oxide of Ti, V, Nb, Ta, Mo or W, the gap in r²SCAN is typically 0 to 15% below the measured edge of absorption, by our tests."], "values": {"formation_energy_with_its_atom_put_in_its_element_eV": 5.16, "the_same_with_no_atom_moved_eV": 5.99, "element_as": "O₂ molecules", "change_of_net_moment_muB": 0.0}, "structure": {"cell": {"a": 8.866, "b": 8.41, "c": 9.504, "beta": 116.1}, "sites": [["Zn", "4e", 0, 0.2378, 0.25], ["Zn", "8f", 0.1579, 0.4778, 0.9954], ["Ta", "8f", 0.0813, 0.1424, 0.6272], ["O", "8f", 0.04, 0.1014, 0.1045], ["O", "8f", 0.0548, 0.3639, 0.5905], ["O", "8f", 0.15, 0.1345, 0.8552], ["O", "8f", 0.1968, 0.3767, 0.3547]], "relaxed_in": "r²SCAN", "starting_structure": "a calculated one from the Materials Project"}, "ground_state": {"method": "r²SCAN", "program": "dft", "energy_above_hull_meV_per_atom": 0, "magnetic_order": "none"}, "notes_on_the_results": {"notes": ["Of the sites that DFT relaxed, the cheapest is O4.", "Relaxing moves the nearest atoms: 1 Ta by 0.18 Å outwards; 2 Zn by 0.42 Å inwards on average. The only distance that shortens by 0.4 Å or more, to under 3.6 Å, is Zn–Zn, from 3.20 to 2.53 Å.", "The crystal's gap in r²SCAN is 4.26 eV, and the vacancy leaves 2.0 electrons in it, about 1.2 eV above the valence band. Its empty levels lie down to about 0.2 eV under the conduction band.", "A learned potential (PET-OMat) gave DFT its first guesses, and found no other low minimum by pushing the atoms around this vacancy. From the undistorted crystal, DFT reached the same energy. Also relaxed: O2, 0.04 eV higher (its largest move is Zn's 0.46 Å, its shortest new contact is Zn–Zn at 2.45 Å and its highest filled level lies about 1.5 eV above the valence band); O1, 0.26 eV higher (its largest move is Zn's 0.55 Å, its shortest new contact is Ta–Zn at 3.00 Å and its highest filled level lies about 1.8 eV above the valence band); O3, 0.30 eV higher (its largest move is Zn's 0.55 Å, its shortest new contact is Ta–Zn at 2.96 Å and its highest filled level lies about 1.7 eV above the valence band)."]}, "run_times": {"this_property": ["The learned potential PET-OMat, relaxations of a supercell with a vacancy (129 atoms, 4 defect positions): 2.2 min on 16 vCPUs (Intel Xeon).", "r²SCAN relaxation in a fixed cell, 10 runs (8 k-points): from 80 s (130 atoms, 5 steps) to 2.4 min (129 atoms, 11 steps) on 16 vCPUs (AMD EPYC), summing to 19 min.", "r²SCAN single point, 24 runs (129 atoms): from 49 s (8 k-points) to 3.5 min (8 k-points, spin-polarised) on 16 vCPUs, summing to 43 min.", "r²SCAN single point, 2 runs (26 atoms): 17 s (60 k-points) and 18 s (40 k-points) on 4 vCPUs.", "Together these used 17 vCPU-hours.", "Its runs, timed or not, include those on the perfect crystal, but not any shared ones behind its element's energy."]}}